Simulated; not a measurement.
{"formula": "C20H16ClNO", "space_group": "P-1", "property": "orbital make-up of the electronic states", "method": {"name": "r²SCAN+rVV10, with Löwdin's projections of the states", "program": "our DFT code", "known_error": "In our tests on 61 crystals, our DFT code and VASP agreed within 0.05 eV on a centre and 1 point on a share nine times in ten, but another choice of orbitals often changes a share by 10 to 60% of itself, and typically moves a centre by 0.1 eV, or by 0.3 for an early metal's d and 0.7 for a metal's p."}, "notes": ["Our DFT code projects the states on free atoms' orbitals, made orthogonal by Löwdin's method, and our own script averages over energy, so counts and shares are approximate.", "A shell's centre is the mean energy of the middle 80% of its filled states, over all its element's atoms, and its marks are the means around their 10% and 90% points. Its count includes its share of the bonds, so a formally empty shell has one too.", "Energies are from the valence-band top, and states are counted down to −12 eV. A shell may have gaps between its marks, so its centre is a mean and needn't be a level. Weight in a distant band can pull a mark far out, and the centre too.", "The shares of the highest filled and the lowest empty state are means over any states that are degenerate with them. Those within 0.3 eV can differ, since a flatter band nearby can outweigh that state.", "The rest of the states lies in shells that aren't named, such as most elements' outer s, or in no orbital, as between the atoms."], "caution": "Some of these results are doubtful; see the notes after them.", "values": {"filled_shells": {"C 2p": {"electrons_per_atom": 2.8, "centre_eV": -5.45, "lower_mark_eV": -10.1, "upper_mark_eV": -1.8}, "H 1s": {"electrons_per_atom": 0.7, "centre_eV": -6.53, "lower_mark_eV": -10.5, "upper_mark_eV": -3.8}, "O 2p": {"electrons_per_atom": 4.6, "centre_eV": -4.59, "lower_mark_eV": -7.9, "upper_mark_eV": -1.6}, "N 2p": {"electrons_per_atom": 3.7, "centre_eV": -5.54, "lower_mark_eV": -10.3, "upper_mark_eV": -0.1}, "Cl 3p": {"electrons_per_atom": 5.1, "centre_eV": -3.7, "lower_mark_eV": -7.0, "upper_mark_eV": -2.1}}, "shares_within_0.3_eV_of_the_valence_band_top_percent": {"C 2p": 54, "N 2p": 34, "Cl 3p": 8, "H 1s": 2, "the rest": 2}, "shares_within_0.3_eV_of_the_conduction_band_bottom_percent": {"C 2p": 76, "O 2p": 19, "H 1s": 2, "the rest": 4}, "shares_of_the_highest_filled_state_percent": {"C 2p": 57, "N 2p": 32, "Cl 3p": 8, "H 1s": 1, "the rest": 2}, "shares_of_the_lowest_empty_state_percent": {"C 2p": 75, "O 2p": 19, "H 1s": 2, "the rest": 4}}, "structure": {"cell": {"a": 5.62, "b": 11.3, "c": 13.01, "alpha": 114.39, "beta": 100.14, "gamma": 95.87}, "sites": [["C", "2i", 0.0097, 0.2039, 0.0669], ["C", "2i", 0.0039, 0.6829, 0.3399], ["C", "2i", 0.0267, 0.6431, 0.2265], ["C", "2i", 0.0791, 0.9386, 0.1745], ["C", "2i", 0.1174, 0.0061, 0.3024], ["C", "2i", 0.1495, 0.1439, 0.8909], ["C", "2i", 0.1928, 0.2157, 0.0103], ["C", "2i", 0.2012, 0.7634, 0.4321], ["C", "2i", 0.2181, 0.878, -0.0029], ["C", "2i", 0.2337, 0.3088, 0.3984], ["C", "2i", 0.2446, 0.6865, 0.2048], ["C", "2i", 0.2493, 0.4233, 0.3826], ["C", "2i", 0.2633, 0.9477, 0.117], ["C", "2i", 0.367, 0.0953, 0.3784], ["C", "2i", 0.3918, 0.2213, 0.3606], ["C", "2i", 0.4144, 0.6337, 0.7079], ["C", "2i", 0.4234, 0.4516, 0.3279], ["C", "2i", 0.4266, 0.8046, 0.4129], ["C", "2i", 0.4299, 0.748, 0.6914], ["C", "2i", 0.4421, 0.7666, 0.2971], ["H", "2i", 0.0453, 0.2593, 0.1605], ["H", "2i", 0.0991, 0.2877, 0.4418], ["H", "2i", 0.168, 0.3488, 0.6436], ["H", "2i", 0.1265, 0.4911, 0.4132], ["H", "2i", 0.1799, 0.7957, 0.5199], ["H", "2i", 0.2147, 0.0909, 0.5129], ["H", "2i", 0.2598, 0.6572, 0.1161], ["H", "2i", 0.2906, 0.1531, 0.8464], ["H", "2i", 0.2756, 0.6111, 0.749], ["H", "2i", 0.3001, 0.8131, 0.7182], ["H", "2i", 0.3624, 0.8864, 0.9536], ["H", "2i", 0.3682, 0.2819, 0.0596], ["H", "2i", 0.3861, 0.2007, 0.719], ["H", "2i", 0.4432, 1.0085, 0.1654], ["H", "2i", 0.4325, 0.5398, 0.3138], ["H", "2i", 0.5142, 0.0428, 0.349], ["O", "2i", 0.0487, 0.0052, 0.6508], ["N", "2i", 0.3732, 0.122, 0.497], ["Cl", "2i", 0.2214, 0.4607, 0.8886]], "relaxed_in": "r²SCAN+rVV10", "starting_structure": "a measured one from the Crystallography Open Database"}, "ground_state": {"method": "r²SCAN+rVV10", "program": "our DFT code", "energy_above_hull_meV_per_atom": 218, "magnetic_order": "none"}, "notes_on_the_results": {"notes": ["What a shell has below the lowest energy that is counted, as in the 2s bands of N, O and F, is left out, so its count can be short. That limit may run through a band here, so the marks and centres of C 2p, H 1s and N 2p may depend on it.", "The remaining notes are on the crystal's structure and ground state.", "In our tests on crystals of molecules, so narrow a gap in r²SCAN+rVV10 was typically 25 to 40% narrower than HSE06's, which may itself be too narrow."]}, "run_times": {"this_property": ["Our DFT code, r²SCAN+rVV10 single point with density of states (78 atoms, 45 k-points, 300-point k-mesh for the density of states): 6.5 min on 16 vCPUs (Intel Xeon)."]}}